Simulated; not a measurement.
{"material": "amorphous Hf₈₂Sc₁₈ oxynitride with 24% N", "nominal_atomic_percent": {"Hf": 30.31, "N": 15.13, "O": 47.91, "Sc": 6.65}, "how_its_cells_were_made": "The learned potential PET-MAD-S 1.6 cooled 6 melts of about 101 atoms (starting temperature 4200 to 4500 K) at 93 to 99 K/ps, with its pressure corrected to DFT's, to 45% of their starting temperature, and then to 300 K in a few ps. VASP, in r²SCAN+rVV10 without spin, then relaxed each glass's atoms and volume at 0 K. Springs kept the hot anions from pairing. So fast a quench leaves more disorder than a real glass has, and the composition may really crystallise or unmix.", "cell": "Number 2 of 6. One cell's values scatter about the glass's.", "atoms_in_the_cell": {"Hf": 30, "N": 15, "O": 48, "Sc": 7}, "structure": {"method": "A learned potential's quench, last relaxed in r²SCAN+rVV10 by our DFT code.", "cubic_cell_side_angstrom": 10.761, "positions_angstrom": {"Hf": [[1.87, 1.29, 5.53], [7.87, 1.2, 3.94], [0.27, 2.81, 9.31], [0.54, 6.0, 8.91], [6.37, 6.53, 9.0], [8.28, 3.62, 0.97], [0.4, 8.54, 0.89], [1.31, 4.58, 6.2], [9.13, 8.6, 9.02], [10.5, 0.88, 1.44], [9.84, 0.48, 6.88], [8.33, 1.05, 9.72], [4.16, 9.82, 5.98], [2.05, 3.46, 3.2], [3.54, 7.82, 0.59], [2.79, 1.82, 0.39], [7.76, 9.74, 1.17], [1.75, 10.43, 8.84], [0.6, 6.47, 3.4], [10.07, 9.32, 4.03], [5.79, 1.45, 1.04], [9.77, 3.82, 4.13], [7.3, 9.2, 6.32], [5.68, 8.04, 3.71], [8.46, 6.46, 6.33], [2.44, 9.03, 3.31], [5.19, 4.53, 0.63], [6.61, 4.52, 3.68], [3.79, 6.16, 5.74], [4.7, 2.74, 5.68]], "N": [[3.9, 7.96, 4.87], [6.63, 10.76, 10.53], [9.27, 8.31, 5.61], [0.48, 4.63, 2.51], [1.76, 7.27, 1.84], [1.01, 8.2, 4.5], [4.87, 8.0, 9.78], [7.56, 7.79, 7.9], [9.48, 10.17, 0.05], [1.94, 6.43, 7.1], [0.88, 9.98, 2.26], [0.01, 9.62, 7.97], [0.82, 2.99, 4.89], [6.36, 3.34, 1.99], [9.65, 2.29, 0.06]], "O": [[3.32, 2.32, 4.29], [0.16, 4.25, 7.8], [2.82, 10.51, 4.58], [8.28, 10.41, 8.04], [6.44, 2.48, 4.66], [2.01, 9.03, 10.35], [3.2, 3.84, 6.75], [5.9, 9.79, 4.83], [9.12, 10.65, 2.73], [1.02, 1.35, 7.5], [4.02, 0.73, 1.46], [9.01, 2.36, 5.43], [1.38, 1.94, 1.97], [9.87, 7.65, 2.43], [0.23, 0.08, 5.21], [10.41, 5.56, 5.19], [5.64, 9.88, 7.38], [2.28, 3.2, 9.57], [6.82, 7.32, 5.31], [7.16, 2.56, 10.4], [2.32, 5.34, 4.44], [0.2, 4.63, 10.35], [7.18, 5.36, 0.18], [4.87, 6.56, 7.41], [7.36, 8.45, 2.65], [9.99, 6.94, 7.71], [4.28, 8.69, 2.24], [5.01, 4.71, 4.93], [6.73, 0.43, 2.46], [10.37, 7.37, 10.15], [2.27, 6.44, 9.89], [9.07, 2.43, 2.71], [6.08, 6.2, 2.72], [8.47, 4.99, 2.65], [8.36, 10.71, 5.4], [7.79, 8.0, 0.0], [5.82, 2.84, 7.4], [8.0, 4.67, 5.22], [4.63, 2.7, 10.56], [1.04, 0.98, 10.31], [5.0, 4.94, 9.41], [2.89, 9.22, 7.54], [3.55, 0.55, 9.44], [3.96, 5.99, 1.07], [9.2, 2.1, 8.12], [7.64, 5.13, 7.8], [3.74, 1.08, 6.51], [3.15, 3.74, 1.48]], "Sc": [[7.73, 3.35, 6.91], [7.9, 6.75, 1.68], [5.14, 10.03, 9.28], [4.17, 3.31, 8.65], [0.51, 8.1, 6.53], [3.34, 7.39, 8.41], [1.85, 5.23, 0.81]]}}, "density": {"method": "The volume that VASP's r²SCAN+rVV10 gave after the learned potential's quench.", "known_error": "It was 4% from the measured density (root mean square) in 45 oxide glasses and dense films.", "g_per_cm3": 8.86}, "thermal_conductivity": {"method": "Calculated by the harmonic theory of Allen and Feldman, in r²SCAN+rVV10 without spin, by our plane-wave PAW DFT code. That relaxed the cell's atoms again at its volume, to 0.003 eV/Å, and found its force constants by perturbation theory, at 500 eV and Γ. They were interpolated to 4×4×4 wavevectors, with the long-ranged forces of the Born charges. A mode's diffusivity sums its couplings to the others by the heat flux, and we gave that sum's delta function a Gaussian's standard deviation of 1.2 meV, which is four spacings of the lower half of the modes. The modes have Bose–Einstein statistics, and the structure is frozen at every temperature. Anharmonicity, the long free paths of sound waves, any electrons' heat and a film's interfaces are left out.", "known_error": "It usually reads low, and it failed its check on films. For about 55 bulk oxide glasses at room temperature, it gave a median 0.8 of the measured value, and 0.65 to 1.1 for eight in ten. About a quarter of those were measured as diffusivities, which we multiplied by our own heat capacities. For 19 oxide and nitride films the median was 0.8 too, but that range was 0.5 to 1.6, and it predicted the changes between one laboratory's films no better than assuming none. In–Zn and In–Ga–Zn oxides read 0.45 to 0.75, and no oxide of Hf or Zr could be checked. Other temperatures are nearly unchecked, and the cold values can be much lower still, as Si₃N₄'s was at 100 K.", "at_300_k_w_per_m_k": 0.82, "along_x_y_and_z_at_300_k_w_per_m_k": [0.824, 0.842, 0.795], "by_temperature_w_per_m_k": {"100 K": 0.395, "150 K": 0.549, "200 K": 0.669, "250 K": 0.757, "300 K": 0.82, "400 K": 0.899, "500 K": 0.943, "600 K": 0.969}}, "dielectric_response": {"method": "Perturbation theory in r²SCAN+rVV10 by our DFT code, on a shifted 2×2×2 mesh, with the ions' part from the harmonic modes at Γ. One soft mode can dominate that part in a cell.", "known_error": "These weren't themselves checked against measurements. In 356 oxide cells both constants were a median 2% above those of a method in VASP, whose static constant erred by about 25% against measured oxides. That one was 1.6 to 1.8 times too high for five of nine films with much La or Zr, and only 0.4 to 0.6 of the four highest measured constants, those of Nb₂O₅, SrTa₂O₆, LaLuO₃ and a bismuth borate.", "electronic_dielectric_constant": 5.13, "static_dielectric_constant": 26.1, "mean_born_charges_e": {"Hf": 4.95, "N": -3.27, "O": -2.62, "Sc": 3.73}}, "run_times": ["r²SCAN+rVV10 relaxation, perturbation theory with a field and Allen–Feldman sums in our DFT code (100 atoms): 902 s on 16 vCPUs (AMD EPYC)."]}